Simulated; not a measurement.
{"formula": "TbCu4Al8", "space_group": "I4/mmm", "property": "relaxed structure and formation energy", "method": {"name": "r²SCAN", "program": "our DFT code", "known_error": "On compounds of trivalent lanthanides with 4f in the core in our tests, it missed measured volumes by 1.5% and five formation enthalpies by 0.1 eV per atom on average. Its competing phases and elements may have used one too. Put on one zero, their energies agreed within 0.13 meV per atom in nine of ten, but about one magnetic run in fifty ended in another state."}, "notes": ["A learned potential took the relaxation's first steps, and DFT finished it. No distortion of lower symmetry was looked for, except any that an order of spins or orbitals brings, so the crystal may be unstable against one.", "The hull is built from a list of measured and predicted phases of these elements, in the same method. Most of those were relaxed by a learned potential and then loosely by DFT, which in a few left the potential's cell as it was.", "The states at the Fermi level are averaged over about 0.1 eV.", "A label such as Al1 counts that element's sites, in the structure's order.", "The formation energy is relative to hcp Tb (taken without spin, though weak 5d moments would lower it by about 20 meV per atom), fcc Cu and fcc Al.", "Our list of phases has no other structure of this formula, so none was compared.", "Tb is calculated as trivalent, with its 4f electrons held in the core, so their moment and levels are left out. Its PAW file is pslibrary's, regenerated with an added f projector that was set by agreement with VASP.", "Holding 4f in the core leaves false steps in formation energy from one lanthanide to the next. The energy above the hull mostly cancels these steps. A frozen 4f shell overstates the lanthanides' contraction. In our r²SCAN tests against measured cells, insulators' volumes were typically 2% too large with Pr or Nd and 1 to 2% too small with Dy to Tm, against 0.5% too large with Y, La or Lu."], "structure": {"cell": {"a": 8.741, "c": 5.095}, "sites": [["Tb", "2a", 0, 0, 0], ["Cu", "8f", 0.25, 0.25, 0.25], ["Al", "8i", 0.3483, 0, 0], ["Al", "8j", 0.2806, 0.5, 0]], "relaxed_in": "r²SCAN", "before_relaxation": {"source": "a calculated one from the Materials Project", "space_group": "I4/mmm", "cell": {"a": 8.737, "c": 5.089}, "sites": [["Tb", "2a", 0, 0, 0], ["Cu", "8f", 0.25, 0.25, 0.25], ["Al", "8i", 0.3484, 0, 0], ["Al", "8j", 0.2807, 0.5, 0]]}}, "values": {"formation_energy_eV_per_atom": -0.347, "energy_above_hull_meV_per_atom": 0, "band_gap_eV": 0.0, "states_at_fermi_level_per_eV_per_atom": 0.25, "unenhanced_sommerfeld_coefficient_mJ_per_K2_per_mol_of_atoms": 0.59, "density_g_per_cm3": 5.37, "volume_Å3_per_atom": 14.97, "magnetic_order_without_4f_moments": "none", "dimensions_of_bonding": 3, "is_polar": false, "nearest_neighbours_Å": {"Cu–Al": 2.54, "Al–Al": 2.65, "Tb–Al": 3.04}, "neighbours": {"Tb": "12 Al (4 at 3.04 and 8 at 3.19 Å) and 8 Cu at 3.34 Å", "Cu": "8 Al (4 at 2.54 and 4 at 2.67 Å), 2 Cu at 2.55 Å and 2 Tb at 3.34 Å [icosahedron]", "Al1": "9 Al (1 at 2.65, 4 at 2.79 and 4 at 3.16 Å), 4 Cu at 2.67 Å and 1 Tb at 3.04 Å", "Al2": "4 Cu at 2.54 Å, 6 Al (2 at 2.71 and 4 at 2.79 Å) and 2 Tb at 3.19 Å [distorted icosahedron]"}, "lowest_mixture_of_other_formulas": [{"formula": "TbCu5Al7", "space_group": "Imm2", "share_of_atoms": 0.5, "formation_energy_eV_per_atom": -0.382, "structure_is_by_analogy": true}, {"formula": "CuAl2", "space_group": "Fm-3m", "share_of_atoms": 0.346, "formation_energy_eV_per_atom": -0.211, "structure_is_from": "the Materials Project"}, {"formula": "TbAl3", "space_group": "P6_3/mmc", "share_of_atoms": 0.154, "formation_energy_eV_per_atom": -0.485, "structure_is_from": "the Materials Project"}], "energy_above_that_mixture_meV_per_atom": -8}, "notes_on_the_results": {"notes": ["The relaxed crystal is itself among the listed phases, one from the Materials Project, and the Materials Project or the COD lists a sample in its space group.", "No lower state came from starting with parallel spins."]}, "run_times": {"relaxation_and_ground_state": ["The learned potential PET-OMat, first guess at the structure, which DFT may not use (13 atoms): 8 s on 4 vCPUs (Intel Xeon).", "Our DFT code, r²SCAN single point, 5 runs (13 atoms): from 5 s (45 k-points, spin-polarised) to 16 s (500 k-points) on 4 vCPUs, summing to 50 s.", "Our DFT code, r²SCAN relaxation, 2 runs (13 atoms): 21 s (500 k-points, 4 steps) and 47 s (180 k-points, 5 steps) on 4 vCPUs.", "Our DFT code, r²SCAN single point with band energies (13 atoms, 256 k-points, bands at 140 k-points): 28 s on 4 vCPUs (Intel Xeon Platinum 8488C).", "Together these used 10 vCPU-minutes."]}}